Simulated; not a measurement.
{"formula": "ScNi2", "space_group": "Fd-3m", "property": "optical response and colour of a metal", "method": {"name": "r²SCAN", "program": "dft", "known_error": "In our tests on 21 metals, its reflectance near 633 nm missed the measured one by 4 percentage points in the median, but by 19 to 28 in copper, TiN and AuAl₂, and in an earlier test by 38 in VN."}, "notes": ["The spectrum is that of independent particles, without local fields or spin–orbit coupling. The free electrons' damping isn't calculated, but taken as 0.1 eV. The transitions between bands are smeared by 0.1 eV, and their lifetimes, which would smooth peaks and dips, are left out.", "A reflectance is a flat surface's at normal incidence, and the colour is that of its mirror reflection in daylight. They and ε are means over polarisations. The film is free-standing and has that mean ε, and the sunlight is AM1.5G. The sphere is far smaller than the wavelength, and a value for a range is a mean over photon energy.", "The lowest plasmon is taken as the first energy at which ε₁ rises through zero with an ε₂ under 2, or under 5 if that zero is sharp. The strongest peak of energy loss can lie far higher. Over 8 eV ε₁ often grazes zero, so the plasmon can be many eV wide, and another zero could have counted. Its energy hasn't been tested against measurement."], "caution": "The crystal's structure or ground state is in some doubt; see the notes after the results.", "values": {"unscreened_plasma_energy_of_free_electrons_eV": 3.44, "lowest_plasmon_eV": 9.73, "interband_onset_eV": null, "reflectance_percent": {"450 nm": 57, "550 nm": 62, "633 nm": 71, "650 nm": 72}, "permittivity_at_633_nm": {"ε1": -15, "ε2": 19}, "interband_ε2": {"0.5 eV": 99, "0.75 eV": 74, "1 eV": 36, "1.25 eV": 37, "1.5 eV": 50, "2 eV": 18, "3 eV": 12, "5 eV": 9.2}, "plasmonic_quality_−ε1/ε2_at_633_nm": 0.79, "colour_CIELAB": {"L*": 83, "a*": 3, "b*": 5, "C*": 6}, "sunlight_absorbed_by_an_opaque_piece_percent": 34, "daylight_through_a_10_nm_film_percent": 23, "absorption_of_a_small_sphere_in_water_um2_per_um3": {"400 to 700 nm": 17, "700 to 1350 nm": 3.3}, "mean_interband_ε2_from_800_to_2500_nm": 57}, "structure": {"origin_choice": 2, "cell": {"a": 6.848}, "sites": [["Sc", "8a", 0.125, 0.125, 0.125], ["Ni", "16d", 0.5, 0.5, 0.5]], "relaxed_in": "r²SCAN", "starting_structure": "a measured one from the Crystallography Open Database"}, "ground_state": {"method": "r²SCAN", "program": "dft", "energy_above_hull_meV_per_atom": 0, "magnetic_order": "none"}, "notes_on_the_results": {"notes": ["The mean ε₁ first rises through zero at 0.39 eV, but with an ε₂ of 107 that is too damped to count as a plasmon. The lowest zero that is sharp, or has little loss, is the plasmon at 9.73 eV.", "Up to 8 eV, the mean ε₂ of the transitions between bands has local peaks of 50 at 1.5 eV and 13 at 3.7 eV. It is already over 1 at 0.3 eV, the lowest energy that is looked at, so no onset is given. A clear window, in which it stays under 1 just above the plasmon, is looked for only where the plasmon lies under 5 eV.", "Between 0.5 and 5 eV, a small sphere of it in water absorbs with its most prominent peak at 3.28 eV, where its cross-section for each volume is 36 μm² per μm³ and ε is −2.3 + 9.5i. By 5 eV that cross-section has risen further, to 58. The sphere's plasmon needs ε₁ near −3.5 and a small ε₂.", "The remaining notes are on the crystal's structure and ground state.", "Learned potentials relaxed some other structures of this formula and put them higher, and DFT didn't calculate them, so one may still be lower."]}, "run_times": {"this_property": ["r²SCAN single point with independent-particle optics (6 atoms, 9×9×9 k-mesh, 56 empty bands): 2.9 min on 4 vCPUs (Intel Xeon Platinum 8488C)."]}}